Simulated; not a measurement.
{"formula": "KPb2Cl5", "space_group": "Pbam", "property": "the elastic constants, and the bulk, shear and Young's moduli", "method": {"name": "small strains, starting from the crystal as relaxed in BLYP", "program": "our DFT code", "run_in": "BLYP", "as_run": ["Our DFT code strained the relaxed crystal, in BLYP."], "by_quantity": ["bulk modulus: BLYP, Hill's mean"], "in_general": "The cell is strained slightly along each independent direction, its atoms are relaxed, and the elastic constants are read from the stresses, in the ground state's own method and magnetic order. The moduli are Hill's means for a dense polycrystal at 0 K. They say how a perfect crystal gives at first, and nothing of when it yields or breaks. Our DFT code, VASP or ABINIT gives the forces and stresses, and our own scripts fit the constants to them. Outside our DFT code they also relax the atoms, and they correct VASP's stress for its cutoff."}, "notes": ["Our DFT code strained the relaxed crystal, in BLYP."], "caution": "Some of these results are doubtful; see the notes after them.", "structure": {"cell": {"a": 9.893, "b": 12.716, "c": 8.96}, "sites": [["K", "4g", 0.1054, 0.3283, 0], ["Pb", "4e", 0, 0, 0.2363], ["Pb", "4h", 0.0709, 0.6649, 0.5], ["Cl", "4f", 0, 0.5, 0.2836], ["Cl", "4g", 0.1765, 0.0633, 0], ["Cl", "4h", 0.1572, 0.1093, 0.5], ["Cl", "8i", 0.1306, 0.7933, 0.2304]], "relaxed_in": "BLYP", "starting_structure": "a measured one from the Crystallography Open Database"}, "values": {"bulk_modulus_in_GPa": 9, "shear_modulus_in_GPa": 5, "Young's_modulus_in_GPa": 12}, "notes_on_the_results": {"notes": ["Elastic constants in GPa (atoms relaxed under strains of about 1%, x along a and y in the plane of a and b): C₁₁ = 7.0, C₁₂ = 4.9, C₁₃ = 6.9, C₂₂ = 23.1, C₂₃ = 8.7, C₃₃ = 21.2, C₄₄ = 4.9, C₅₅ = 6.3, C₆₆ = 5.3.", "A polycrystal, by Hill's mean: bulk modulus 8.5 GPa, shear modulus 4.8 GPa, Young's modulus 12.2 GPa, Poisson's ratio 0.26. The crystal is so anisotropic that the mean is only a rough guide, since Reuss's and Voigt's bounds put the bulk modulus between 6.8 and 10.3 GPa."]}, "run_times": {"this_calculation": ["Our DFT code, BLYP relaxation in a fixed cell for the elastic constants, 9 runs (32 atoms, 24 k-points): from 16 s (1 step) to 2.0 min (8 steps) on 16 vCPUs, summing to 9.8 min."]}}